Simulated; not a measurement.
{"formula": "YbAl2", "space_group": "Fd-3m", "property": "formation and cohesive energy", "units": {"formation energy": "eV per atom", "cohesive energy": "eV per atom"}, "notes": ["These energies are for 0 K, without zero-point motion, and without spin–orbit coupling unless their method names it.", "The starting structure is a calculated one from the Materials Project, with 6 atoms in the primitive cell.", "A method without structure_from relaxed the crystal itself. Its time sums all of its runs on this crystal, with any search of magnetic orders. A method with structure_from starts from that ground state, whose runs its time leaves out, and so does one with relaxed_again_from, which then relaxes the crystal by its own method. Runs on elements and free atoms, which many crystals share, are mostly left out too. Machines differ, so like runs' times can differ severalfold. K-points are counted before symmetry."], "notes_on_several_methods": [{"methods": ["r²SCAN", "r²SCAN+D3", "r²SCAN+D4", "r²SCAN+rVV10", "r²SCAN+rVV10, corrected for spin–orbit coupling", "r²SCAN, corrected for spin–orbit coupling"], "note": "r²SCAN binds trivalent Yb too weakly, by about 0.6 eV for each Yb atom beyond its usual error, and a compound of divalent Yb too weakly as well, in our tests against measurement. It also puts Yb's filled 4f levels too high, which narrows the gap of a compound of divalent Yb or closes it."}], "calculated": {"learned potentials": [{"method": "MACE-MPA-0 (a learned potential that was trained on PBE), at its own relaxed structure and not DFT's", "program": "UPET 0.3.1; MACE 0.3.16; ASE 3.30", "values": {"formation energy": -0.356}, "vCPU_hours": 0.32, "longest_run": "The learned potentials MACE-MPA-0, PET-OMat and PET-OMATPES, relaxation in each (14 atoms): 40 s on 4 vCPUs (AMD EPYC)", "time_is_shared_with": ["PET-OMATPES", "PET-OMat"]}, {"method": "PET-OMat (a learned potential that was trained on PBE), at its own relaxed structure and not DFT's", "program": "UPET 0.3.1; MACE 0.3.16; ASE 3.30", "values": {"formation energy": -0.513}, "vCPU_hours": 0.32, "longest_run": "The learned potentials MACE-MPA-0, PET-OMat and PET-OMATPES, relaxation in each (14 atoms): 40 s on 4 vCPUs (AMD EPYC)", "time_is_shared_with": ["PET-OMATPES", "MACE-MPA-0"]}, {"method": "PET-OMATPES (a learned potential that was trained on r²SCAN), at its own relaxed structure and not DFT's", "program": "UPET 0.3.1; MACE 0.3.16; ASE 3.30", "values": {"formation energy": -0.479}, "vCPU_hours": 0.32, "longest_run": "The learned potentials MACE-MPA-0, PET-OMat and PET-OMATPES, relaxation in each (14 atoms): 40 s on 4 vCPUs (AMD EPYC)", "time_is_shared_with": ["PET-OMat", "MACE-MPA-0"]}], "the local density approximation": [{"method": "LDA", "program": "our DFT code", "notes": ["Its PAW files were made for PBE, and in tests two programs' LDA formation energies typically differed by 0.01 eV per atom, and by 0.02 in oxides."], "values": {"formation energy": -0.458}, "vCPU_hours": 0.27, "longest_run": "Our DFT code, LDA single point (12 atoms, 216 k-points, spin-polarised, light settings): 56 s on 4 vCPUs (Intel Xeon)"}], "GGAs": [{"method": "AM05", "program": "VASP 6.6.1", "values": {"formation energy": -0.431}}, {"method": "BLYP", "program": "our DFT code", "values": {"formation energy": -0.419}, "vCPU_hours": 0.22, "longest_run": "Our DFT code, BLYP single point (12 atoms, 216 k-points, spin-polarised, light settings): 68 s on 4 vCPUs (Intel Xeon)"}, {"method": "PBE", "program": "VASP 6.6.1", "values": {"formation energy": -0.422}}, {"method": "PBE", "program": "our DFT code", "values": {"formation energy": -0.416}, "vCPU_hours": 0.17, "longest_run": "Our DFT code, PBE single point (6 atoms, 7×7×7 k-mesh, spin-polarised, light settings): 36 s on 4 vCPUs (Intel Xeon)"}, {"method": "PBEsol", "program": "our DFT code", "values": {"formation energy": -0.439}, "vCPU_hours": 0.18, "longest_run": "Our DFT code, PBEsol single point (12 atoms, 256 k-points, spin-polarised, light settings): 42 s on 4 vCPUs (Intel Xeon)"}, {"method": "PBEsol", "program": "VASP 6.6.1", "values": {"formation energy": -0.445}}, {"method": "revPBE", "program": "our DFT code", "values": {"formation energy": -0.399}, "vCPU_hours": 0.18, "longest_run": "Our DFT code, revPBE single point (12 atoms, 216 k-points, spin-polarised, light settings): 24 s on 4 vCPUs (AMD EPYC)"}, {"method": "RPBE", "program": "our DFT code", "values": {"formation energy": -0.392}, "vCPU_hours": 0.22, "longest_run": "Our DFT code, RPBE single point (12 atoms, 216 k-points, spin-polarised, light settings): 41 s on 4 vCPUs (AMD EPYC)"}], "GGAs with dispersion forces": [{"method": "BEEF-vdW", "program": "VASP 6.6.1", "values": {"formation energy": -0.4}}, {"method": "optB86b-vdW", "program": "VASP 6.6.1", "values": {"formation energy": -0.451}}, {"method": "optB88-vdW", "program": "VASP 6.6.1", "values": {"formation energy": -0.455}}, {"method": "PBE+D3", "program": "our DFT code", "values": {"formation energy": -0.443}, "vCPU_hours": 0.21, "longest_run": "Our DFT code, PBE+D3 single point (12 atoms, 216 k-points, spin-polarised, light settings): 57 s on 4 vCPUs (Intel Xeon)"}, {"method": "rev-vdW-DF2", "program": "VASP 6.6.1", "values": {"formation energy": -0.441}}, {"method": "revPBE+D3", "program": "our DFT code", "values": {"formation energy": -0.441}, "vCPU_hours": 0.25, "longest_run": "Our DFT code, revPBE+D3 single point (12 atoms, 256 k-points, spin-polarised, light settings): 40 s on 4 vCPUs (Intel Xeon)"}, {"method": "rVV10", "program": "VASP 6.6.1", "values": {"formation energy": -0.426}}, {"method": "vdW-DF-cx", "program": "VASP 6.6.1", "values": {"formation energy": -0.452}}, {"method": "vdW-DF2", "program": "VASP 6.6.1", "values": {"formation energy": -0.405}}, {"method": "vdW-DF3-opt2", "program": "VASP 6.6.1", "values": {"formation energy": -0.443}}, {"method": "BEEF-vdW, with its ensemble's spread", "program": "VASP 6.6.1", "relaxed_again_from": "r²SCAN", "uncertainty_of_the_calculation": {"formation energy": 0.05}, "values": {"formation energy": -0.4}}], "meta-GGAs": [{"method": "LAK", "program": "VASP 6.6.1", "values": {"formation energy": -0.486}}, {"method": "MS2", "program": "VASP 6.6.1", "values": {"formation energy": -0.465}}, {"method": "OFR2", "program": "VASP 6.6.1", "notes": ["In our tests this functional took one or more elements, which it isn't run on, to energies that seem too low by over 0.1 eV per atom. A compound could do the same."], "values": {"formation energy": -0.481}}, {"method": "r²SCAN", "program": "our DFT code", "values": {"formation energy": -0.492, "cohesive energy": 3.56}, "vCPU_hours": 0.33, "longest_run": "Our DFT code, r²SCAN single point (12 atoms, 216 k-points, spin-polarised, light settings): 22 s on 16 vCPUs (AMD EPYC)"}, {"method": "r²SCAN", "program": "VASP 6.6.1", "values": {"formation energy": -0.493, "cohesive energy": 3.58}}, {"method": "r²SCAN", "program": "ABINIT 10.8.3", "values": {"formation energy": -0.495}}, {"method": "r²SCAN+D3", "program": "our DFT code", "values": {"formation energy": -0.504}, "vCPU_hours": 0.49, "longest_run": "Our DFT code, r²SCAN+D3 relaxation (6 atoms, 7×7×7 k-mesh, 5 steps): 44 s on 4 vCPUs (Intel Xeon)"}, {"method": "r²SCAN+D4", "program": "our DFT code", "values": {"formation energy": -0.494}, "vCPU_hours": 0.47, "longest_run": "Our DFT code, r²SCAN+D4 single point (6 atoms, 4×4×4 k-mesh, spin-polarised): 36 s on 4 vCPUs (Intel Xeon)"}, {"method": "r²SCAN+rVV10", "program": "our DFT code", "values": {"formation energy": -0.504, "cohesive energy": 3.75}, "vCPU_hours": 1.7, "longest_run": "Our DFT code, r²SCAN+rVV10 relaxation (6 atoms, 7×7×7 k-mesh, spin-polarised, 5 steps): 80 s on 16 vCPUs (Intel Xeon)"}, {"method": "r²SCAN-L", "program": "VASP 6.6.1", "notes": ["In our tests this functional took one or more elements, which it isn't run on, to energies that seem too low by over 0.1 eV per atom. A compound could do the same."], "values": {"formation energy": -0.478}}, {"method": "r²SCAN+rVV10, corrected for spin–orbit coupling", "program": "our DFT code", "structure_from": "r²SCAN+rVV10", "spin_orbit_shift_from": {"formation energy": "r²SCAN+rVV10+SOC in our DFT code", "cohesive energy": "r²SCAN+rVV10+SOC in our DFT code"}, "values": {"formation energy": -0.519}, "vCPU_hours": 0.14, "longest_run": "Our DFT code, r²SCAN+rVV10+SOC single point with density of states (6 atoms, 6×6×6 k-mesh, 12×12×12 k-mesh for the density of states): 32 s on 16 vCPUs (AMD EPYC)"}, {"method": "r²SCAN, corrected for spin–orbit coupling", "program": "our DFT code", "structure_from": "r²SCAN", "spin_orbit_shift_from": {"formation energy": "r²SCAN+SOC in our DFT code", "cohesive energy": "r²SCAN+SOC in our DFT code"}, "values": {"formation energy": -0.508}, "vCPU_hours": 0.062, "longest_run": "Our DFT code, r²SCAN+SOC single point with density of states (6 atoms, 6×6×6 k-mesh, 12×12×12 k-mesh for the density of states): 14 s on 16 vCPUs (AMD EPYC)"}], "hybrid functionals": [{"method": "B3LYP", "program": "our DFT code", "values": {"formation energy": -0.405}, "vCPU_hours": 0.94, "longest_run": "Our DFT code, B3LYP relaxation (6 atoms, 5×5×5 k-mesh, 5 steps): 2.3 min on 16 vCPUs (Intel Xeon)"}, {"method": "HSE06", "program": "our DFT code", "values": {"formation energy": -0.369}, "vCPU_hours": 0.72, "longest_run": "Our DFT code, HSE06 relaxation (6 atoms, 5×5×5 k-mesh, 4 steps): 81 s on 16 vCPUs (Intel Xeon)"}, {"method": "HSE06+D3", "program": "our DFT code", "values": {"formation energy": -0.424}, "vCPU_hours": 2.0, "longest_run": "Our DFT code, r²SCAN+rVV10 relaxation (6 atoms, 7×7×7 k-mesh, spin-polarised, 5 steps): 80 s on 16 vCPUs (Intel Xeon)"}, {"method": "HSEsol", "program": "our DFT code", "values": {"formation energy": -0.392}, "vCPU_hours": 1.0, "longest_run": "Our DFT code, HSEsol relaxation (6 atoms, 5×5×5 k-mesh, 4 steps): 2.5 min on 16 vCPUs (Intel Xeon)"}, {"method": "PBE0", "program": "our DFT code", "values": {"formation energy": -0.378}, "vCPU_hours": 0.86, "longest_run": "Our DFT code, PBE0 relaxation (6 atoms, 5×5×5 k-mesh, 4 steps): 2.0 min on 16 vCPUs (Intel Xeon)"}, {"method": "r²SCAN0", "program": "our DFT code", "values": {"formation energy": -0.414}, "vCPU_hours": 0.68, "longest_run": "Our DFT code, r²SCAN0 relaxation (6 atoms, 5×5×5 k-mesh, 4 steps): 77 s on 16 vCPUs (AMD EPYC)"}, {"method": "r²SCANh", "program": "our DFT code", "values": {"formation energy": -0.46}, "vCPU_hours": 0.71, "longest_run": "Our DFT code, r²SCANh relaxation (6 atoms, 5×5×5 k-mesh, 4 steps): 83 s on 16 vCPUs (Intel Xeon)"}, {"method": "HSE06, corrected for spin–orbit coupling", "program": "our DFT code", "structure_from": "HSE06", "spin_orbit_shift_from": {"formation energy": "r²SCAN+SOC in our DFT code"}, "values": {"formation energy": -0.378}, "vCPU_hours": 0.067, "longest_run": "Our DFT code, r²SCAN+SOC single point with density of states (6 atoms, 5×5×5 k-mesh, 10×10×10 k-mesh for the density of states): 15 s on 16 vCPUs (Intel Xeon)"}], "the RPA": [{"method": "RPA", "program": "VASP 6.6.1", "structure_from": "r²SCAN", "uncertainty_of_the_calculation": {"formation energy": 0.05, "cohesive energy": 0.07}, "notes": ["The RPA's orbitals, r²SCAN's and not PBEsol's, were chosen here partly because they matched measured energies and volumes slightly better, in tests that may have included this crystal."], "values": {"formation energy": -0.53, "cohesive energy": 3.21}}]}, "without_a_value": [{"methods": ["SCAN in VASP"], "why": "It gave no result. The structure did not settle into a minimum."}, {"methods": ["revTPSS in VASP"], "why": "It gave no result. The electrons did not reach self-consistency."}, {"methods": ["AFQMC on cohesion, on r²SCAN in our DFT code"], "why": "Our set-up doesn't run it: AFQMC isn't set up for Yb, for want of an atomic dataset with which its Hartree–Fock and RPA parts are known to be sound."}, {"methods": ["diffusion Monte Carlo on cohesion, on r²SCAN in our DFT code"], "why": "Our set-up doesn't run it: This tool has no energy for a free atom of Yb."}]}